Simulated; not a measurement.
{"formula": "Zn2SnSiN4", "space_group": "Pmn2_1", "property": "point defect", "of": {"defect": "Al on Si's site"}, "method": {"name": "HSE06 supercell at one k-point, with the atoms held where r²SCAN left them after a search in PBEsol, and corrected for its size", "program": "VASP 6.6.1, with our DFT code for the band gap and the permittivities, and pydefect 0.10.1 for the correction"}, "notes": ["Charges from +1 to −1 were calculated, in a supercell of 64 atoms whose images lie 10.0 Å apart. There, at one mean-value k-point, away from Γ, VASP relaxed seven defect structures with PBEsol, and then, with r²SCAN, the best at each charge that the defect held. A relaxation stops, often at its first step in the second functional, once it is predicted to gain under 4 meV more in the first or 8 meV in the second, and that gain is counted. One that runs out of steps may have up to 50 meV left. The size correction (after Kumagai and Oba) uses a static permittivity of 9.6 to 11.1 by axis.", "Only the nearest neighbours are listed, so longer bonds may be left out.", "The remaining notes are on the crystal's structure and ground state.", "The gap in r²SCAN is typically 20 to 30% too narrow, by our tests."], "caution": "Some of these results are doubtful; see the notes after them.", "values": {"host_band_gap_eV": 2.55, "stable_charges": [0, -1], "transition_levels": [{"charges": "0/-1", "above_valence_band_eV": null, "below_conduction_band_eV": null}]}, "structure": {"cell": {"a": 6.348, "b": 5.623, "c": 5.256}, "sites": [["Zn", "4b", 0.2486, 0.1654, 0], ["Sn", "2a", 0, 0.347, 0.5001], ["Si", "2a", 0, 0.6733, 0.0013], ["N", "2a", 0, 0.3771, 0.8934], ["N", "2a", 0, 0.6765, 0.3331], ["N", "4b", 0.2246, 0.8224, 0.8881]], "relaxed_in": "r²SCAN", "starting_structure": "a calculated one from the Alexandria database"}, "ground_state": {"method": "r²SCAN", "program": "our DFT code", "energy_above_hull_meV_per_atom": 21, "magnetic_order": "none"}, "notes_on_the_results": {"notes": ["VASP then ran HSE06 on two of the defect's structures and on the perfect cell, with the atoms held. Those are the states that were stable in r²SCAN or might become so, and the hybrid hasn't tested any other charge. The valence-band top is the perfect cell's highest level, moved by r²SCAN's step from its k-point to the true top, and the gap of 2.6 eV is HSE06's by our DFT code. These values leave out spin–orbit coupling, which hardly changes the ground state's gap.", "A carrier is widely spread in the hybrid. In so small a cell its exchange with itself and the size correction then make its level too deep, so that isn't settled. In our tests such acceptors came out 0.15 to 0.35 eV deeper than measured.", "As the Fermi level rises through the gap, the defect's charge goes from 0 to −1. (0/−1) isn't settled, and came out 0.36 eV above the valence-band top and 2.20 eV below the conduction-band bottom. No positive state was found to be stable in the gap.", "Counting from the valence-band top, the study from r²SCAN's energies, in the same gap, has (0/−1) not settled.", "At a charge of −1, it has 4 N at 1.86 Å, where Si had 4 N at 1.75 Å. At a charge of 0, with one unpaired electron and 51% of the atoms' spin on four N, it has 4 N at 1.86 Å, where Si had 4 N at 1.75 Å.", "At a charge of 0 a carrier has a wide orbital, which in so small a cell gains up to 0.17 eV too much by exchange with itself, so it may be bound that much less. At a charge of 0 the structure wasn't relaxed in the hybrid, and may spread the hole too far in so polar a crystal, so its level may be deeper.", "HSE06 often makes so wide a gap too narrow, by a few tenths of an eV or, in the widest, by over 2 eV, so levels may lie further from one edge or both than is given, and one just inside the true gap may be missed."], "on_the_method": {"known_error": "Only two deep acceptors' levels were checked, which were 0.06 and 0.13 eV deeper than measured."}}, "run_times": {"this_property": ["Our DFT code, r²SCAN single point (16 atoms, 48 k-points): 18 s on 4 vCPUs (Intel Xeon Platinum 8124M).", "Our DFT code, HSE06 single point (16 atoms, 54 k-points): 41 s on 16 vCPUs (AMD EPYC).", "Our DFT code, r²SCAN single point with band energies (16 atoms, 108 k-points, bands at 4 k-points): 18 s on 4 vCPUs (AMD EPYC).", "Our DFT code, r²SCAN DFPT Γ-point phonons, permittivity and Born charges with their ground state (16 atoms, 96 k-points, further k-points of its own for the field's response): 69 s on 16 vCPUs (AMD EPYC).", "pydefect, finite-size charge corrections, 10 runs: 2 to 3 s each on 4 vCPUs, summing to 21 s.", "Its runs, timed or not, include those on the perfect crystal, and the semilocal search for the defect's structures."]}}